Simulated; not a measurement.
{"formula": "Cs2LiPaSe4", "space_group": "P2/m", "property": "spin–orbit splittings at the band edges", "method": {"name": "r²SCAN with spin–orbit coupling", "program": "dft", "known_error": "In our tests on 11 semiconductors with no atom heavier than tellurium, r²SCAN's split-off energies were typically 5% under the measured ones (in Carrier and Wei, arXiv:cond-mat/0403409), while its gaps are usually too narrow, and its spin splittings have had only one test against measurement (Sakano et al., arXiv:1205.3005)."}, "notes": ["The bands, and so the gap, were made self-consistent with spin–orbit coupling, with no atom moved.", "The crystal has an inversion, which with time reversal keeps every level twofold, so no band's spins are split.", "Coordinates of k are in the reciprocal axes of the conventional cell.", "The remaining notes are on the crystal's structure and ground state.", "Few compounds of Pa have been made, so a missing competing phase is likelier than usual.", "The gap in r²SCAN+rVV10 is typically 20 to 30% too narrow, by our tests.", "With spin–orbit coupling a gap in r²SCAN+rVV10 is usually too narrow, so it needn't be nearer the real one than the gap without."], "values": {"r²SCAN_gap_without_the_coupling_eV": 1.44, "r²SCAN_gap_with_the_coupling_eV": 1.2, "valence_top_at": "zone-boundary point k = (0.5, 0.5, 0)", "conduction_bottom_at": "zone-boundary point k = (0.5, 0.5, 0)", "valence_spin_splitting_meV": 0, "valence_spin_splitting_coefficient_α_eV_Å": 0, "conduction_spin_splitting_meV": 0, "conduction_spin_splitting_coefficient_α_eV_Å": 0}, "structure": {"cell": {"a": 7.059, "b": 4.309, "c": 8.594, "beta": 106.63}, "sites": [["Cs", "1a", 0, 0, 0], ["Cs", "1e", 0.5, 0.5, 0], ["Li", "1f", 0, 0.5, 0.5], ["Pa", "1g", 0.5, 0, 0.5], ["Se", "2m", 0.2483, 0, 0.6827], ["Se", "2n", 0.2776, 0.5, 0.3186]], "relaxed_in": "r²SCAN+rVV10", "starting_structure": "a calculated one from the Alexandria database"}, "ground_state": {"method": "r²SCAN+rVV10", "program": "dft", "energy_above_hull_meV_per_atom": 31, "magnetic_order": "none"}, "notes_on_the_results": {"notes": ["Without the coupling, neither edge is a threefold level that lies clear of the other bands, so no split-off energy is given."]}, "run_times": {"this_property": ["r²SCAN single point, 2 runs (8 atoms): 9 s (36 k-points) and 16 s (144 k-points) on 4 vCPUs (Intel Xeon).", "r²SCAN single point with band energies, 2 runs (8 atoms, 36 k-points): 16 s (bands at 96 k-points) and 22 s (bands at 50 k-points) on 4 vCPUs (Intel Xeon).", "r²SCAN+SOC single point with band energies (8 atoms, 36 k-points, with a search for the band edges over many further k-points): 27 s on 16 vCPUs (Intel Xeon).", "Together these used 11 vCPU-minutes."]}}